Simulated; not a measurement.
{"formula": "NaCuCrCl6", "space_group": "C2", "property": "electric field gradients and quadrupole couplings", "method": {"name": "r²SCAN+U (U = 3 eV on Cu and 1 eV on Cr)", "program": "dft", "known_error": "In our tests on 74 crystals, none a known magnet or with a U, 83 quadrupole couplings lay typically 10% from the measured ones, but small ones can be far off, and in four salts with nearly degenerate d orbitals Fe's Mössbauer splittings were mostly 1.6 to 3 times too large."}, "notes": ["The gradients are for atoms at rest. Vzz is the tensor's principal value of largest size. A coupling is the size of eQVzz/h, for the isotope's tabulated quadrupole moment Q (Stone, IAEA, INDC(NDS)-0833, 2021). A site's number counts its element's sites in the structure's order.", "The gradients are those of the magnetic state, whose order, uneven filling of the orbitals or slight distortion can give a site a gradient or an asymmetry that the structure's symmetry forbids. Where it makes a site's atoms differ, the largest is given. An NQR line leaves out the hyperfine field of that order, which would split it.", "The remaining notes are on the crystal's structure and ground state.", "In our tests on five chlorides and bromides, the gap in r²SCAN with a U was up to 1.5 eV too narrow.", "r²SCAN+U can choose the wrong magnetic order, or give one to a crystal that really has none.", "With a U, an order of the d orbitals can distort a crystal far more than it really does."], "caution": "The crystal's structure or ground state is in some doubt; see the notes after the results.", "values": {"sites": {"Na": {"Vzz_1e21_V_per_m2": -0.28, "asymmetry": 0.25, "isotope": "23Na", "quadrupole_coupling_size_MHz": 0.711, "highest_NQR_line_MHz": 0.359}, "Cu": {"Vzz_1e21_V_per_m2": -19.4, "asymmetry": 0.02, "Vzz_axis": "at 85° to its shortest bond (to Cl)", "isotope": "63Cu", "quadrupole_coupling_size_MHz": 103, "highest_NQR_line_MHz": 51.7}, "Cr": {"Vzz_1e21_V_per_m2": 2.06, "asymmetry": 0.03, "isotope": "53Cr", "quadrupole_coupling_size_MHz": 7.47, "highest_NQR_line_MHz": 3.74}, "Cl1": {"Vzz_1e21_V_per_m2": -12.6, "asymmetry": 0.34, "isotope": "35Cl", "quadrupole_coupling_size_MHz": 24.9, "highest_NQR_line_MHz": 12.7}, "Cl2": {"Vzz_1e21_V_per_m2": 11.9, "asymmetry": 0.49, "isotope": "35Cl", "quadrupole_coupling_size_MHz": 23.6, "highest_NQR_line_MHz": 12.3}, "Cl3": {"Vzz_1e21_V_per_m2": -14.4, "asymmetry": 0.42, "isotope": "35Cl", "quadrupole_coupling_size_MHz": 28.4, "highest_NQR_line_MHz": 14.6}}}, "structure": {"cell": {"a": 6.37, "b": 10.42, "c": 6.136, "beta": 92.88}, "sites": [["Na", "2a", 0, 0, 0], ["Cu", "2b", 0, 0.6696, 0.5], ["Cr", "2b", 0, 0.3328, 0.5], ["Cl", "4c", 0.1318, 0.5046, 0.7236], ["Cl", "4c", 0.1626, 0.1865, 0.7364], ["Cl", "4c", 0.189, 0.8249, 0.7014]], "relaxed_in": "r²SCAN+U (U = 3 eV on Cu and 1 eV on Cr)", "starting_structure": "a calculated one from the Alexandria database"}, "ground_state": {"method": "r²SCAN+U", "program": "dft", "energy_above_hull_meV_per_atom": 27, "magnetic_order": "antiferromagnetic"}, "notes_on_the_results": {"notes": ["By Löwdin's projections, Cu's d orbitals hold 9.39 electrons, and dxy + dx²−y² − (dxz + dyz)/2 − dz² is −0.57, with z along the axis of Vzz. These counts move charge from anions to cations, so they compare only between sites with like neighbours, and to about 0.03 electron. A positive imbalance makes Vzz more positive, but uneven p orbitals, which aren't counted, often outweigh it.", "The remaining notes are on the crystal's structure and ground state.", "The crystal's relaxation began in space group P312 with 9 atoms in the primitive cell, and didn't keep that symmetry.", "The electrons with a U may settle in several states, and this is the lowest that a search found in this cell."]}, "run_times": {"this_property": ["r²SCAN+U single point with electric field gradients (18 atoms, 96 k-points, spin-polarised): 31 s on 16 vCPUs (Intel Xeon).", "r²SCAN+U single point (18 atoms, 96 k-points, spin-polarised): 34 s on 16 vCPUs (Intel Xeon).", "Together these used 17 vCPU-minutes."]}}